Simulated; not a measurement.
{"formula": "Sr2MgPd3Zn4", "space_group": "P-4m2", "property": "Bader charges", "method": {"name": "r²SCAN, with Bader's analysis of the density", "program": "our DFT code", "known_error": "In our tests on over 100 crystals, our DFT code's and VASP's mean charges of an element differed by 0.01 e in the median, and by about 0.3 e at most, in perchlorates, where our DFT code's match a calculation with all the electrons."}, "notes": ["Sites are numbered by element in the order of the structure's list, and are given only where an element's atoms differ by 0.05 e or more.", "A Bader charge is not an oxidation state: in a salt it's usually smaller, and in an alloy it also counts how the atoms share the space.", "Our own script averages the atoms' charges, and gives any maximum of the density on a bond between two like atoms of a non-metal or metalloid to those atoms.", "Electrons between the atoms, as in an electride, count as an atom's unless the density has a maximum there."], "structure": {"cell": {"a": 4.262, "c": 11.233}, "sites": [["Sr", "2g", 0, 0.5, 0.264], ["Mg", "1a", 0, 0, 0], ["Pd", "1b", 0.5, 0.5, 0], ["Pd", "2g", 0, 0.5, 0.6276], ["Zn", "1c", 0.5, 0.5, 0.5], ["Zn", "1d", 0, 0, 0.5], ["Zn", "2g", 0, 0.5, 0.856]], "relaxed_in": "r²SCAN", "starting_structure": "a calculated one from the Alexandria database"}, "values": {"mean_charges_e": {"Sr": 1.38, "Mg": 1.41, "Pd": -1.09, "Zn": -0.22}, "charges_of_unlike_sites_e": {"Pd1": -1.24, "Pd2": -1.02, "Zn1": 0.16, "Zn2": 0.16, "Zn3": -0.61}, "mean_basin_volumes_Å3": {"Sr": 19.0, "Mg": 8.0, "Pd": 26.3, "Zn": 19.8}}, "ground_state": {"method": "r²SCAN", "program": "our DFT code", "energy_above_hull_meV_per_atom": 56, "magnetic_order": "none"}, "run_times": {"this_property": ["Our DFT code, r²SCAN single point with Bader charges (10 atoms, 432 k-points): 41 s on 4 vCPUs (AMD EPYC)."]}}